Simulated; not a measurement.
{"formula": "CdAlAsSe", "space_group": "R3m", "property": "point defect", "of": {"defect": "Li on Cd's site"}, "method": {"name": "DD-RSH-CAM supercell at one k-point, with the atoms held where r²SCAN+rVV10 left them after a search in PBEsol, and corrected for its size", "program": "VASP 6.6.1, with our DFT code for the band gap and the permittivities, and pydefect 0.10.1 for the correction", "known_error": "Four deep acceptors' levels were 0.4 to 1.2 eV deeper than measured."}, "notes": ["Charges from +1 to −1 were calculated, in a supercell of 48 atoms whose images lie 11.0 Å apart. There, at one mean-value k-point, away from Γ, VASP relaxed six defect structures with PBEsol, and then, with r²SCAN+rVV10, the best at each charge that the defect held. A relaxation stops, often at its first step in the second functional, once it is predicted to gain under 4 meV more in the first or 8 meV in the second, and that gain is counted. One that runs out of steps may have up to 50 meV left. The size correction (after Kumagai and Oba) uses a static permittivity of 10.0 to 10.5 by axis.", "Only the nearest neighbours are listed, so longer bonds may be left out.", "The remaining notes are on the crystal's structure and ground state.", "The gap in r²SCAN+rVV10 is typically 20 to 30% too narrow, by our tests."], "structure": {"cell": {"a": 4.104, "c": 20.663}, "sites": [["Cd", "3a", 0, 0, 0], ["Al", "3a", 0, 0, 0.4935], ["As", "3a", 0, 0, 0.1254], ["Se", "3a", 0, 0, 0.6105]], "relaxed_in": "r²SCAN+rVV10", "starting_structure": "a calculated one, made by putting other elements into a structure from the Materials Project or the Crystallography Open Database and relaxing it with the learned potential PET-OMat"}, "values": {"host_band_gap_eV": 2.34, "stable_charges": [0, -1], "further_charges_may_be_stable": true, "transition_levels": [{"charges": "0/-1", "above_valence_band_eV": 0.46, "below_conduction_band_eV": 1.88}]}, "ground_state": {"method": "r²SCAN+rVV10", "program": "our DFT code", "energy_above_hull_meV_per_atom": 11, "magnetic_order": "none"}, "notes_on_the_results": {"notes": ["VASP then ran DD-RSH-CAM on two of the defect's structures and on the perfect cell, with the atoms held. Those are the states that were stable in r²SCAN or might become so, and the hybrid hasn't tested any other charge. The valence-band top is the perfect cell's highest level, moved by r²SCAN's step from its k-point to the true top, and the gap of 2.3 eV is DD-RSH-CAM's by our DFT code. DD-RSH-CAM's share of exact exchange falls from 100% at short range to 14% at long range, which is the inverse of the crystal's electronic permittivity, and is half way between at 0.4 Å.", "As the Fermi level rises through the gap, the defect's charge goes from 0 to −1. (0/−1) lies 0.46 eV above the valence-band top and 1.88 eV below the conduction-band bottom. No positive state was found to be stable in the gap (but no starting structure put a second hole into the first one's distortion).", "Counting from the valence-band top, the study from r²SCAN+rVV10's energies, in HSE06's gap of 2.0 eV, has (0/−1) at 0.46 eV. That puts (0/−1) 1.55 eV below HSE06's conduction-band bottom. That study's energy at a charge of 0 isn't plain r²SCAN's, whose self-interaction tends to spread a carrier. The trapped hole's energy is taken from its orbital, as calculated in the same structure without that carrier.", "At a charge of −1, it has 3 Se at 2.48 Å and 1 As at 2.53 Å, where Cd had 1 As at 2.59 Å and 3 Se at 2.64 Å. At a charge of 0, with one unpaired electron and 64% of the atoms' spin on one As, it has 3 Se at 2.43 Å, where Cd had 1 As at 2.59 Å and 3 Se at 2.64 Å (of which 1 As is now 2.97 Å away).", "With self-interaction taken out, the study in r²SCAN traps a hole 0.46 eV from the valence-band top, at a charge of 0. Methods can differ by half an eV or more on such a carrier, even on one structure."]}, "run_times": {"this_property": ["Our DFT code, r²SCAN DFPT permittivity and Born charges with their ground state (4 atoms, 196 k-points, 9×9×9 k-mesh for the density and further k-points of its own for the field's response): 51 s on 4 vCPUs (AMD EPYC).", "Our DFT code, RPA@r²SCAN dielectric matrix at one q-point with its ground state (4 atoms, 4 k-points, 902 empty bands, 150 eV screening cutoff): 7 s on 16 vCPUs (AMD EPYC).", "Our DFT code, DD-RSH-CAM single point (4 atoms, 108 k-points): 17 s on 16 vCPUs (AMD EPYC).", "Our DFT code, r²SCAN single point, 2 runs (4 atoms): 6 s (108 k-points) and 7 s (400 k-points) on 4 vCPUs (Intel Xeon 6975P-C).", "Our DFT code, r²SCAN single point with band energies, 3 runs (4 atoms): from 4 s (108 k-points, bands at 3 k-points) to 10 s (108 k-points, bands at 68 k-points) on 4 vCPUs, summing to 21 s.", "Our DFT code, HSE06 single point (4 atoms, 108 k-points): 13 s on 16 vCPUs (AMD EPYC).", "Our DFT code, r²SCAN DFPT Γ-point phonons, permittivity and Born charges with their ground state (4 atoms, 196 k-points, 9×9×9 k-mesh for the density and further k-points of its own for the field's response): 78 s on 4 vCPUs (AMD EPYC).", "pydefect, finite-size charge corrections, 9 runs: 2 to 3 s each on 4 vCPUs, summing to 20 s.", "Its runs, timed or not, include those on the perfect crystal, and the semilocal search for the defect's structures."]}}